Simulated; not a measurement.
{"formula": "HfIr3Ga2", "space_group": "P4/mmm", "property": "relaxed structure and formation energy", "method": {"name": "r²SCAN", "program": "our DFT code", "known_error": "On alloys and other crystals with few anions or none in our tests, it missed measured formation enthalpies by 0.05 eV per atom and volumes by 1.5% on average. Its competing phases and elements may have used any of our builds. Put on one zero, their energies agreed within 0.13 meV per atom in nine of ten, but about one magnetic run in fifty ended in another state."}, "notes": ["A learned potential took the relaxation's first steps, and DFT finished it. No distortion of lower symmetry was looked for, except any that an order of spins or orbitals brings, so the crystal may be unstable against one.", "The values with spin–orbit coupling rest on a further run, with no atom moved. All the others leave it out. In our tests on six compounds, our DFT code and VASP differed by 0.01 eV per atom on average in the coupling's effect on the formation energy.", "The hull is built from a list of measured and predicted phases of these elements, in the same method. Most of those were relaxed by a learned potential and then loosely by DFT, which in a few left the potential's cell as it was.", "In our tests the cohesive energies of 22 transition metals missed by 0.4 eV per atom on average, and a compound carries its elements' errors in proportion.", "The states at the Fermi level are averaged over about 0.1 eV.", "A label such as Ir1 counts that element's sites, in the structure's order.", "The formation energy is relative to hcp Hf, fcc Ir and α-Ga.", "Our list of phases has no other structure of this formula, so none was compared."], "values": {"formation_energy_eV_per_atom": -0.68, "energy_above_hull_meV_per_atom": 86, "cohesive_energy_eV_per_atom": 6.25, "band_gap_eV": 0.0, "states_at_fermi_level_per_eV_per_atom": 0.22, "unenhanced_sommerfeld_coefficient_mJ_per_K2_per_mol_of_atoms": 0.53, "density_g_per_cm3": 16.6, "volume_Å3_per_atom": 14.91, "magnetic_order": "none", "formation_energy_with_spin_orbit_eV_per_atom": -0.661, "band_gap_with_spin_orbit_eV": 0.0, "states_at_fermi_level_with_spin_orbit_per_eV_per_atom": 0.23, "dimensions_of_bonding": 3, "is_polar": false, "nearest_neighbours_Å": {"Ir–Ga": 2.61, "Hf–Ir": 2.85}, "neighbours": {"Hf": "8 Ir at 2.85 Å and 4 Hf at 2.99 Å [cuboctahedron]", "Ir1": "8 Ga at 2.63 Å and 6 Ir (4 at 2.99 and 2 at 3.10 Å)", "Ir2": "4 Ga at 2.61 Å, 4 Hf at 2.85 Å and 5 Ir (4 at 2.99 and 1 at 3.10 Å)", "Ga": "8 Ir (4 at 2.61 and 4 at 2.63 Å) and 4 Ga at 2.99 Å"}, "shortest_distances_of_other_pairs_Å": {"Hf–Ga": 3.44}, "lowest_mixture_of_other_formulas": [{"formula": "Ir3Ga5", "space_group": "P-4n2", "share_of_atoms": 0.333, "formation_energy_eV_per_atom": -0.517, "structure_is_from": "the Materials Project"}, {"formula": "Hf2Ir5Ga", "space_group": "Pbam", "share_of_atoms": 0.333, "formation_energy_eV_per_atom": -0.9, "structure_is_by_analogy": true}, {"formula": "Ir2HfGa", "space_group": "I4/mmm", "share_of_atoms": 0.333, "formation_energy_eV_per_atom": -0.88, "structure_is_from": "OQMD"}], "energy_above_that_mixture_meV_per_atom": 86}, "structure": {"cell": {"a": 2.986, "c": 10.034}, "sites": [["Hf", "1a", 0, 0, 0], ["Ir", "1d", 0.5, 0.5, 0.5], ["Ir", "2h", 0.5, 0.5, 0.1906], ["Ga", "2g", 0, 0, 0.3431]], "relaxed_in": "r²SCAN", "before_relaxation": {"source": "a calculated one from the Alexandria database", "space_group": "P4/mmm", "cell": {"a": 3.01, "c": 10.152}, "sites": [["Hf", "1a", 0, 0, 0], ["Ir", "1d", 0.5, 0.5, 0.5], ["Ir", "2h", 0.5, 0.5, 0.1871], ["Ga", "2g", 0, 0, 0.3427]]}}, "notes_on_the_results": {"notes": ["No lower state came from starting with parallel or opposed spins."]}, "run_times": {"relaxation_and_ground_state": ["The learned potential PET-MAD, first guess at the structure, which DFT may not use (6 atoms): 14 s on 4 vCPUs (AMD EPYC).", "Our DFT code, r²SCAN single point, 11 runs: from 8 s (6 atoms, 400 k-points, light settings) to 28 s (12 atoms, 200 k-points, spin-polarised, light settings) on 4 vCPUs, summing to 2.8 min.", "Our DFT code, r²SCAN relaxation (6 atoms, 400 k-points, 5 steps): 13 s on 4 vCPUs (Intel Xeon).", "Our DFT code, r²SCAN relaxation (6 atoms, 972 k-points, 4 steps): 7 s on 16 vCPUs (AMD EPYC).", "Our DFT code, r²SCAN single point with band energies (6 atoms, 486 k-points, bands at 241 k-points): 16 s on 4 vCPUs (Intel Xeon).", "Our DFT code, r²SCAN single point with density of states (6 atoms, 200 k-points, 1,600-point k-mesh for the density of states): 14 s on 4 vCPUs (Intel Xeon).", "Our DFT code, r²SCAN+SOC single point with density of states (6 atoms, 200 k-points, 1,600-point k-mesh for the density of states): 16 s on 16 vCPUs (AMD EPYC).", "Together these used 21 vCPU-minutes."]}}